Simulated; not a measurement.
{"formula": "BaZn2O3", "space_group": "Immm", "property": "elastic stiffness", "method": {"name": "r²SCAN, from the stresses under strains of about 1% with the atoms relaxed, at 0 K", "program": "dft", "known_error": "In our tests of r²SCAN on semiconductors and insulators without moments, the bulk modulus was typically 6% from the measured one (167 crystals), and the shear modulus 4%, mostly too high (57)."}, "notes": ["The constants are the independent ones, in Voigt's notation, with x along a and y in the plane of a and b.", "The first three moduli are a polycrystal's, as Hill's means of Reuss's and Voigt's bounds, and they give the sound speeds and the Debye temperature. The hydrostatic bulk modulus is a single crystal's, in the limit of zero pressure. The minimum conductivity is Cahill's estimate of what vibrations alone would carry in the same solid fully disordered, at high temperature, and isn't the crystal's.", "An elastically stable crystal can still have unstable vibrations.", "The remaining notes are on the crystal's structure and ground state.", "The gap of an oxide of Zn, Cd, In or tetravalent Sn in r²SCAN is often half the real one."], "structure": {"cell": {"a": 3.531, "b": 4.31, "c": 10.47}, "sites": [["Ba", "2a", 0, 0, 0], ["Zn", "4i", 0, 0, 0.3111], ["O", "2c", 0.5, 0.5, 0], ["O", "4j", 0.5, 0, 0.2146]], "relaxed_in": "r²SCAN", "starting_structure": "a calculated one from the Alexandria database"}, "values": {"bulk_modulus_GPa": 128, "shear_modulus_GPa": 55.7, "young_modulus_GPa": 146, "poisson_ratio": 0.31, "elastically_stable": true, "elastic_constants_GPa": {"C11": 183, "C12": 115, "C13": 75.8, "C22": 179, "C23": 87.7, "C33": 234, "C44": 58.5, "C55": 45.2, "C66": 85.0}, "density_g_per_cm3": 6.59, "hydrostatic_bulk_modulus_GPa": 128, "bulk_modulus_bounds_GPa": [128, 128], "shear_modulus_bounds_GPa": [52.5, 58.9], "universal_anisotropy_index": 0.61, "bulk_over_shear_modulus": 2.3, "young_moduli_along_x_y_z_GPa": [107, 98.9, 187], "linear_compressibilities_along_x_y_z_per_TPa": [2.85, 2.58, 2.39], "longitudinal_sound_speed_km_per_s": 5.54, "transverse_sound_speed_km_per_s": 2.91, "mean_sound_speed_km_per_s": 3.25, "debye_temperature_K": 409, "minimum_lattice_thermal_conductivity_W_per_m_K": 1.1}, "ground_state": {"method": "r²SCAN", "program": "dft", "energy_above_hull_meV_per_atom": 23, "magnetic_order": "none"}, "run_times": {"this_property": ["r²SCAN relaxation in a fixed cell for the elastic constants, 3 runs (6 atoms, 240 k-points, 4 steps): 13 to 18 s each on 4 vCPUs (Intel Xeon), summing to 44 s.", "r²SCAN relaxation in a fixed cell for the elastic constants, 2 runs (6 atoms, 240 k-points, 4 steps): 3 s each on one H100 GPU.", "r²SCAN relaxation in a fixed cell for the elastic constants (6 atoms, 240 k-points, 4 steps): 4 s on 16 vCPUs (AMD EPYC).", "Together these used 4.0 vCPU-minutes and 6 s of an H100."]}}